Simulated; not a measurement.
{"formula": "ScW6Mo5", "space_group": "Immm", "property": "relaxed structure and formation energy", "method": {"name": "r²SCAN", "program": "dft", "known_error": "On alloys and other crystals with few anions or none in our tests, it missed measured formation enthalpies by 0.05 eV per atom and volumes by 1.5% on average. Its competing phases and elements may have used any of our builds. Put on one zero, their energies agreed within 0.13 meV per atom in nine of ten, but about one magnetic run in fifty ended in another state."}, "notes": ["A learned potential took the relaxation's first steps, and DFT finished it. No distortion of lower symmetry was looked for, except any that an order of spins or orbitals brings, so the crystal may be unstable against one.", "The values with spin–orbit coupling rest on a further run, with no atom moved. All the others leave it out.", "The hull is built from a list of measured and predicted phases of these elements, in the same method. Most of those were relaxed by a learned potential and then loosely by DFT, which in a few left the potential's cell as it was.", "In our tests the cohesive energies of 22 transition metals missed by 0.4 eV per atom on average, and a compound carries its elements' errors in proportion.", "The states at the Fermi level are averaged over about 0.1 eV.", "A label such as W1 counts that element's sites, in the structure's order.", "Our list of phases has no other structure of this formula, so none was compared."], "values": {"formation_energy_eV_per_atom": 0.06, "energy_above_hull_meV_per_atom": 67, "cohesive_energy_eV_per_atom": 6.61, "band_gap_eV": 0.0, "states_at_fermi_level_per_eV_per_atom": 0.5, "unenhanced_sommerfeld_coefficient_mJ_per_K2_per_mol_of_atoms": 1.19, "density_g_per_cm3": 14.08, "volume_Å3_per_atom": 15.99, "magnetic_order": "none", "formation_energy_with_spin_orbit_eV_per_atom": 0.07, "band_gap_with_spin_orbit_eV": 0.0, "states_at_fermi_level_with_spin_orbit_per_eV_per_atom": 0.51, "dimensions_of_bonding": 3, "is_polar": false, "nearest_neighbours_Å": {"W–Mo": 2.7, "Sc–W": 2.78}, "neighbours": {"Sc": "8 W (4 at 2.78 and 4 at 2.79 Å) and 6 Mo (4 at 3.17 and 2 at 3.18 Å)", "W1": "6 Mo (2 at 2.72, 2 at 2.73 and 2 at 2.76 Å), 2 Sc at 2.78 Å and 6 W (1 at 3.10, 4 at 3.20 and 1 at 3.26 Å)", "W2": "7 Mo at 2.70 to 2.77 Å, 1 Sc at 2.79 Å and 6 W at 3.11 to 3.22 Å", "Mo1": "8 W (4 at 2.73 and 4 at 2.77 Å), 4 Mo at 3.17 Å and 2 Sc at 3.18 Å", "Mo2": "8 W (2 at 2.72, 2 at 2.73 and 4 at 2.74 Å) and 6 Mo (2 at 3.17 and 4 at 3.18 Å)", "Mo3": "8 W (2 at 2.70, 2 at 2.76 and 4 at 2.77 Å), 2 Sc at 3.17 Å and 4 Mo at 3.18 Å"}, "lowest_mixture_of_other_formulas": [{"formula": "WMo", "space_group": "Pm-3m", "share_of_atoms": 0.806, "formation_energy_eV_per_atom": -0.008, "structure_is_from": "OQMD"}, {"formula": "W7Mo", "space_group": "R-3m", "share_of_atoms": 0.111, "formation_energy_eV_per_atom": -0.003, "structure_is_from": "Alexandria"}, {"formula": "Sc", "share_of_atoms": 0.083}], "energy_above_that_mixture_meV_per_atom": 67}, "structure": {"cell": {"a": 4.496, "b": 6.352, "c": 13.442}, "sites": [["Sc", "2a", 0, 0, 0], ["W", "4h", 0, 0.2437, 0.5], ["W", "8l", 0, 0.2536, 0.1698], ["Mo", "2d", 0.5, 0, 0.5], ["Mo", "4i", 0, 0, 0.3335], ["Mo", "4j", 0.5, 0, 0.1663]], "relaxed_in": "r²SCAN", "before_relaxation": {"source": "a calculated one from the Alexandria database", "space_group": "Immm", "cell": {"a": 4.508, "b": 6.383, "c": 13.514}, "sites": [["Sc", "2a", 0, 0, 0], ["W", "4h", 0, 0.2444, 0.5], ["W", "8l", 0, 0.2531, 0.1696], ["Mo", "2d", 0.5, 0, 0.5], ["Mo", "4i", 0, 0, 0.3337], ["Mo", "4j", 0.5, 0, 0.1663]]}}, "notes_on_the_results": {"notes": ["The formation energy is relative to hcp Sc (ferromagnetic in r²SCAN, unlike the real metal; the moments lower that metal by about 40 meV per Sc atom), bcc W and bcc Mo.", "No lower state came from starting with parallel spins."]}, "run_times": {"relaxation_and_ground_state": ["The learned potential PET-MAD, first guess at the structure, which DFT may not use (12 atoms): 10 s on 4 vCPUs (AMD EPYC).", "r²SCAN single point, 4 runs (12 atoms): from 7 s (200 k-points, light settings) to 17 s (48 k-points, spin-polarised) on 4 vCPUs, summing to 49 s.", "r²SCAN single point (12 atoms, 480 k-points): 15 s on 16 vCPUs (Intel Xeon).", "r²SCAN relaxation, 2 runs (12 atoms): 7 s (192 k-points, 5 steps) and 19 s (480 k-points, 4 steps) on 16 vCPUs (Intel Xeon).", "r²SCAN single point with band energies (12 atoms, 240 k-points, bands at 220 k-points): 11 s on 16 vCPUs (AMD EPYC).", "r²SCAN single point with density of states (12 atoms, 135 k-points, 1,080-point k-mesh for the density of states): 22 s on 16 vCPUs (Intel Xeon).", "r²SCAN+SOC single point with density of states (12 atoms, 135 k-points, 1,080-point k-mesh for the density of states): 30 s on 16 vCPUs (AMD EPYC).", "Together these used 32 vCPU-minutes."]}}